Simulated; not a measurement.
{"formula": "La8PtSn2", "space_group": "C2/m", "property": "optical response and colour of a metal", "method": {"name": "r²SCAN", "program": "dft", "known_error": "In our tests on 21 metals, its reflectance near 633 nm missed the measured one by 4 percentage points in the median, but by 19 to 28 in copper, TiN and AuAl₂, and in an earlier test by 38 in VN."}, "notes": ["The spectrum is that of independent particles, without local fields or spin–orbit coupling. The free electrons' damping isn't calculated, but taken as 0.1 eV. The transitions between bands are smeared by 0.1 eV, and their lifetimes, which would smooth peaks and dips, are left out.", "A reflectance is a flat surface's at normal incidence, and the colour is that of its mirror reflection in daylight. They and ε are means over polarisations. The film is free-standing and has that mean ε, and the sunlight is AM1.5G. The sphere is far smaller than the wavelength, and a value for a range is a mean over photon energy.", "r²SCAN misplaces the f levels of La, so the transitions from or to them are unreliable.", "The lowest plasmon is taken as the first energy at which ε₁ rises through zero with an ε₂ under 2, or under 5 if that zero is sharp. The strongest peak of energy loss can lie far higher. Over 8 eV ε₁ often grazes zero, so the plasmon can be many eV wide, and another zero could have counted. Its energy hasn't been tested against measurement."], "structure": {"cell": {"a": 20.34, "b": 5.238, "c": 7.08, "beta": 107.27}, "sites": [["La", "4i", 0.089, 0, 0.4528], ["La", "4i", 0.1495, 0, 0.9904], ["La", "4i", 0.2809, 0, 0.6904], ["La", "4i", 0.4857, 0, 0.2084], ["Pt", "2a", 0, 0, 0], ["Sn", "4i", 0.3236, 0, 0.2658]], "relaxed_in": "r²SCAN", "starting_structure": "a calculated one from the Alexandria database"}, "values": {"unscreened_plasma_energy_of_free_electrons_eV": 2.15, "least_unscreened_plasma_energy_over_polarisations_eV": 1.82, "polarisation_of_plasmon_and_onset": "in the direction in which the crystal conducts best", "lowest_plasmon_eV": 11.42, "interband_onset_eV": null, "reflectance_percent": {"450 nm": 53, "550 nm": 56, "633 nm": 58, "650 nm": 58}, "permittivity_at_633_nm": {"ε1": -4.3, "ε2": 19}, "interband_ε2": {"0.5 eV": 75, "0.75 eV": 53, "1 eV": 41, "1.25 eV": 33, "1.5 eV": 27, "2 eV": 19, "3 eV": 12, "5 eV": 6.0}, "plasmonic_quality_−ε1/ε2_at_633_nm": 0.23, "colour_CIELAB": {"L*": 79, "a*": 1, "b*": 3, "C*": 3}, "sunlight_absorbed_by_an_opaque_piece_percent": 40, "daylight_through_a_10_nm_film_percent": 26, "width_of_hyperbolic_range_eV": 0.0, "absorption_of_a_small_sphere_in_water_um2_per_um3": {"400 to 700 nm": 18, "700 to 1350 nm": 4.9}, "mean_interband_ε2_from_800_to_2500_nm": 43}, "ground_state": {"method": "r²SCAN", "program": "dft", "energy_above_hull_meV_per_atom": 54, "magnetic_order": "none"}, "notes_on_the_results": {"notes": ["The free electrons' plasma energy is 2.15 eV (2.4 along b, 2.2 at 4° from c and 1.8 nearly perpendicular to the bc plane). The plasmon is given for light polarised in the direction in which the crystal conducts best. That polarisation's ε₁ first rises through zero at 0.37 eV, but with an ε₂ of 95 that is too damped to count as a plasmon. The lowest zero that is sharp, or has little loss, is the plasmon at 11.42 eV.", "For light polarised in the direction in which the crystal conducts best, the ε₂ of the transitions between bands is already over 1 at 0.3 eV, the lowest energy that is looked at, so no onset is given. A clear window, in which it stays under 1 just above the plasmon, is looked for only where the plasmon lies under 5 eV.", "At 633 nm, depending on the polarisation, the reflectance runs from 56 to 59%, a contrast of 3 points.", "The absorption of a small sphere of it in water has no strong, clear peak between 0.5 and 5 eV, but rises to 86 μm² per μm³ by 5 eV. The sphere's plasmon needs ε₁ near −3.5 and a small ε₂.", "From 0.3 eV, the lowest energy that is looked at, to 1.12 eV, ε₁ is negative for one polarisation and positive for another. But to count as hyperbolic it has to be larger in size than ε₂ in both, and no such range is 0.05 eV wide. Within that stretch it comes nearest at 0.60 eV, where ε is −18 + 74i at 6° from c and 17 + 64i nearly perpendicular to the bc plane."]}, "run_times": {"this_property": ["r²SCAN single point with independent-particle optics (11 atoms, 196 k-points, 265 bands, k·p interpolation between the k-points): 3.9 min on 16 vCPUs (Intel Xeon)."]}}